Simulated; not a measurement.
{"formula": "C11H14N2OS", "space_group": "P-1", "property": "Bader charges", "method": {"name": "r²SCAN+rVV10, with Bader's analysis of the density", "program": "our DFT code", "known_error": "In our tests on over 100 crystals, our DFT code's and VASP's mean charges of an element differed by 0.01 e in the median, and by about 0.3 e at most, in perchlorates, where our DFT code's match a calculation with all the electrons."}, "notes": ["Sites are numbered by element in the order of the structure's list, and are given only where an element's atoms differ by 0.05 e or more.", "A Bader charge is not an oxidation state: in a salt it's usually smaller, and in an alloy it also counts how the atoms share the space.", "Our own script averages the atoms' charges, and gives any maximum of the density on a bond between two like atoms of a non-metal or metalloid to those atoms.", "The remaining notes are on the crystal's structure and ground state.", "In a crystal of molecules, the gap in r²SCAN+rVV10 was typically 35 to 45% narrower than by G₀W₀ in our tests."], "values": {"mean_charges_e": {"C": 0.22, "H": 0.11, "O": -1.22, "N": -1.32, "S": -0.03}, "charges_of_unlike_sites_e": {"C1": -0.04, "C2": 1.48, "C3": -0.05, "C4": -0.04, "C5": -0.04, "C6": 0.02, "C7": -0.01, "C8": 0.0, "C9": 0.34, "C10": -0.02, "C11": 0.75, "H1": 0.05, "H2": 0.07, "H3": 0.07, "H4": 0.05, "H5": 0.06, "H6": 0.02, "H7": 0.06, "H8": 0.03, "H9": 0.51, "H10": 0.48, "H11": 0.02, "H12": 0.03, "H13": 0.02, "H14": 0.03}, "mean_basin_volumes_Å3": {"C": 9.3, "H": 6.0, "O": 17.5, "N": 13.1, "S": 31.2}}, "structure": {"cell": {"a": 7.677, "b": 7.864, "c": 9.81, "alpha": 86.91, "beta": 77.47, "gamma": 65.31}, "sites": [["C", "2i", -0.0256, 0.2501, 0.429], ["C", "2i", 0.1123, 0.0642, 0.3573], ["C", "2i", 0.1382, 0.7453, 0.0055], ["C", "2i", 0.1514, 0.5732, 0.0562], ["C", "2i", 0.2639, 0.7536, 0.8827], ["C", "2i", 0.2901, 0.4064, 0.9858], ["C", "2i", 0.3024, 0.2224, 0.0424], ["C", "2i", 0.4048, 0.5901, 0.8095], ["C", "2i", 0.4152, 0.4181, 0.8624], ["C", "2i", 0.4599, 0.3997, 0.3226], ["C", "2i", 0.4659, 0.8462, 0.3041], ["H", "2i", -0.0215, 0.7174, 0.4825], ["H", "2i", 0.0288, 0.8723, 0.0625], ["H", "2i", -0.037, 0.3593, 0.3528], ["H", "2i", 0.0488, 0.5683, 0.1501], ["H", "2i", 0.1712, 0.7481, 0.5378], ["H", "2i", 0.1722, 0.2431, 0.1231], ["H", "2i", 0.2518, 0.8874, 0.8401], ["H", "2i", 0.3112, 0.1279, 0.9612], ["H", "2i", 0.2929, 0.7914, 0.2038], ["H", "2i", 0.3324, 0.0671, 0.4456], ["H", "2i", 0.3095, 0.4459, 0.3079], ["H", "2i", 0.4323, 0.1531, 0.0873], ["H", "2i", 0.4532, 0.4896, 0.4064], ["H", "2i", 0.4913, 0.7436, 0.6425], ["O", "2i", 0.0591, 0.978, 0.2874], ["N", "2i", 0.304, 1.0002, 0.372], ["N", "2i", 0.436, 0.7492, 0.2114], ["S", "2i", 0.3137, 0.2029, 0.6609]], "relaxed_in": "r²SCAN+rVV10", "starting_structure": "a measured one from the Crystallography Open Database"}, "ground_state": {"method": "r²SCAN+rVV10", "program": "our DFT code", "energy_above_hull_meV_per_atom": 134, "magnetic_order": "none"}, "notes_on_the_results": {"notes": ["The remaining notes are on the crystal's structure and ground state.", "Its volume ends 10% smaller than in the measured structure from which it began. The calculation leaves out thermal and zero-point expansion."]}, "run_times": {"this_property": ["Our DFT code, r²SCAN+rVV10 single point with Bader charges (58 atoms, 80 k-points): 31 s on 16 vCPUs (AMD EPYC)."]}}